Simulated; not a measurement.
{"formula": "Ag6InAl", "space_group": "P4/mmm", "property": "plasma frequency and Fermi velocity", "method": {"name": "r²SCAN", "program": "The DFT code and BoltzTraP2 26.3.1", "known_error": "In our tests on 28 metals, its plasma frequencies missed the measured ones by 13% in the median and were mostly too high, most of all in the magnets Fe and FeSn, at 1.7 and 2.6 times the measured."}, "notes": ["BoltzTraP2 interpolated the bands from 354 irreducible k-points. The sums over the Fermi surface are at 300 K, without spin–orbit coupling. The plasma frequency is Drude's, unscreened. All electrons are taken to have one mean free path λ, which isn't calculated. Correlations that make electrons heavier are left out."], "structure": {"cell": {"a": 4.173, "c": 8.035}, "sites": [["Ag", "1a", 0, 0, 0], ["Ag", "1b", 0, 0, 0.5], ["Ag", "4i", 0, 0.5, 0.2606], ["In", "1c", 0.5, 0.5, 0], ["Al", "1d", 0.5, 0.5, 0.5]], "relaxed_in": "r²SCAN", "starting_structure": "a calculated one from the Alexandria database"}, "values": {"plasma_frequency_eV": 7.93, "rms_fermi_velocity_1e5_m_per_s": 12.4, "resistivity_times_mean_free_path_1e-16_ohm_m2": 10.1, "lowest_plasma_frequency_eV": 7.84, "highest_plasma_frequency_eV": 8.12, "resistivity_times_mean_free_path_along_best_axis_1e-16_ohm_m2": 9.97, "resistivity_times_mean_free_path_along_worst_axis_1e-16_ohm_m2": 10.1}, "ground_state": {"method": "r²SCAN", "program": "dft", "energy_above_hull_meV_per_atom": 33, "magnetic_order": "none"}, "notes_on_the_results": {"notes": ["The plasma frequency is 7.84 eV in the ab plane and 8.12 along c, with a root mean square of 7.93. On their own k-mesh, these sums have 0.27 states per eV and atom at the Fermi level.", "The resistivity times λ is 10.1 × 10⁻¹⁶ Ω m² in the ab plane and 9.97 along c, with a harmonic mean of 10.1."]}, "run_times": {"this_property": ["r²SCAN single point with band energies, 2 runs (8 atoms, 300 k-points): 21 s (bands at 65 k-points) and 29 s (bands at 147 k-points) on 4 vCPUs (Intel Xeon).", "r²SCAN single point with band energies, 3 runs (8 atoms, 300 k-points): from 9 s (bands at 320 k-points) to 14 s (bands at 354 k-points) on 16 vCPUs, summing to 35 s.", "BoltzTraP2, band interpolation and Boltzmann transport, 3 runs (8 atoms, 6 bands): from 11 s (147 irreducible k-points) to 13 s (354 irreducible k-points) on 4 vCPUs (AMD EPYC), summing to 37 s.", "Together these used 15 vCPU-minutes."]}}